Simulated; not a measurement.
{"formula": "MgIn2S4", "space_group": "Imma", "property": "relaxed structure and ground state", "method": {"name": "r²SCAN+rVV10", "program": "dft", "in_general": "The crystal is relaxed with density functional theory in a plane-wave PAW code, using r²SCAN+rVV10, with spin. That is r²SCAN, a meta-GGA functional, with the nonlocal rVV10 term for dispersion forces. DFT starts from a learned potential's guess (PET-MAD or PET-OMat) where that lies near the starting structure, and from the starting structure too where the guess goes far. A few collinear magnetic orders are tried wherever a moment survives, and the relaxation keeps the starting symmetry unless such an order lowers it. All this is at 0 K, for perfectly ordered crystals, without zero-point energy, spin–orbit coupling or a Hubbard U.", "caveats": ["The real crystal is a cubic spinel that is mostly inverse, with Mg and In mixed on the octahedral sites. This is an ordered model of the wholly inverse one, in Imma, whose a and b axes lie at 45° to the cube's."]}, "values": {"volume_Å3_per_atom": 22.02, "density_g_per_cm3": 4.12, "formation_energy_eV_per_atom": -1.052, "cohesive_energy_eV_per_atom": 3.83, "band_gap_eV": 1.56, "least_direct_gap_eV": 1.56, "magnetic_order": "none"}, "structure": {"cell": {"a": 7.637, "b": 7.549, "c": 10.694}, "sites": [["Mg", "4a", 0, 0, 0], ["In", "4c", 0.25, 0.25, 0.25], ["In", "4e", 0, 0.25, 0.6151], ["S", "8h", 0, 0.0118, 0.2417], ["S", "8i", 0.2281, 0.25, 0.0082]], "relaxed_in": "r²SCAN+rVV10", "starting_structure": "a guess, made by putting its elements into the structure of NiFe2O4 from the Materials Project", "before_relaxation": {"space_group": "Imma", "cell": {"a": 7.584, "b": 7.587, "c": 10.657}, "sites": [["Mg", "4a", 0, 0, 0], ["In", "4c", 0.25, 0.25, 0.25], ["In", "4e", 0, 0.25, 0.6225], ["S", "8h", 0, 0.0135, 0.2477], ["S", "8i", 0.2404, 0.25, 0.0084]]}}, "notes_on_the_results": {"notes": ["Relaxed MgIn₂S₄: space group Imma, 14 atoms in the primitive cell, 22.02 Å³ per atom, 4.12 g/cm³", "Neighbours: Mg has 6 S (4 at 2.57 and 2 at 2.59 Å) [MgS₆ octahedron, angles 85 to 95°]. In1 has 6 S (2 at 2.59 and 4 at 2.62 Å) [InS₆ octahedron, angles 85 to 95°]. In2 has 4 S (2 at 2.46 and 2 at 2.50 Å) [InS₄ tetrahedron, angles 104 to 115°]. S1 has 3 In (1 at 2.50 and 2 at 2.62 Å) and 1 Mg at 2.59 Å. S2 has 2 In at 2.46 and 2.59 Å and 2 Mg at 2.57 Å. The shortest Mg–Mg distance is 3.77 Å, Mg–In 3.79 Å and In–In 3.82 Å.", "Formation energy: −1.052 eV per atom, from hcp Mg (space group P6_3/mmc), fcc In (space group Fm-3m) and orthorhombic S₈ (space group Fddd).", "Magnetism: no moments survive from a start with parallel spins.", "Band gap (r²SCAN+rVV10): 1.56 eV, direct, at Γ. The valence bands are as high at a point near k = (0.42, 0, 0), to within 0.01 eV. Here k is in the reciprocal axes of the conventional cell."]}, "run_times": {"this_calculation": ["The learned potential PET-MAD, first guess at the structure, which DFT may not use (14 atoms): 12 s on 4 vCPUs (Intel Xeon).", "r²SCAN+rVV10 single point, 2 runs (14 atoms): 8 s (3×3×3 k-mesh, spin-polarised) and 11 s (5×5×5 k-mesh) on 4 vCPUs (AMD EPYC).", "r²SCAN+rVV10 relaxation (14 atoms, 3×3×3 k-mesh, 5 steps): 8 s on 4 vCPUs (AMD EPYC).", "r²SCAN+rVV10 single point with band energies, 2 runs (14 atoms, 3×3×3 k-mesh): 5 s (bands at 33 k-points) and 8 s (bands at 55 k-points) on 16 vCPUs.", "r²SCAN+rVV10 single point with band energies (14 atoms, 3×3×3 k-mesh, bands at 15 k-points): 7 s on 4 vCPUs (AMD EPYC).", "Together these used 6.5 vCPU-minutes."]}}